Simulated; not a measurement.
{"formula": "Sr3GeO5", "space_group": "P4/ncc", "property": "dielectric response", "method": {"name": "r²SCAN perturbation theory, at 0 K", "program": "dft", "known_error": "In our tests against measurements, in r²SCAN, electronic permittivities of main-group and closed-shell compounds were typically 4% too high (65 crystals), and static ones under 20 were 4% off (85, mostly measured at room temperature)."}, "notes": ["The indices and the reflectance, at normal incidence, hold well below the gap and above the vibrations, and the polarisability is by Clausius and Mossotti's relation. A single permittivity is a mean over directions, and the single index and the reflectance follow from the mean electronic permittivity. The principal indices are listed lowest first, and the birefringence is their spread.", "Tensors have x along a and y in the plane of a and b, and a Born tensor is that of the atom at its site's listed position, with a row for each direction of the field. An element's sites are numbered in the structure's order.", "The listed frequencies are harmonic, at Γ and transverse, with each degenerate set given once. Stability away from Γ wasn't calculated.", "The remaining notes are on the crystal's structure and ground state.", "The gap in r²SCAN is typically 20 to 30% too narrow, by our tests."], "structure": {"origin_choice": 2, "cell": {"a": 7.074, "c": 11.116}, "sites": [["Sr", "4c", 0.25, 0.25, 0.0114], ["Sr", "8f", 0.0558, 0.9442, 0.25], ["Ge", "4b", 0.75, 0.25, 0], ["O", "4c", 0.25, 0.25, 0.2921], ["O", "16g", 0.0755, 0.663, 0.4023]], "relaxed_in": "r²SCAN", "starting_structure": "a calculated one from the Alexandria database"}, "values": {"static_permittivity": 13.0, "electronic_permittivity": 3.31, "ionic_permittivity": 9.68, "refractive_index": 1.82, "principal_refractive_indices": [1.811, 1.811, 1.833], "birefringence": 0.021, "reflectance_below_the_gap": 0.084, "electronic_polarisability_Å3_per_formula_unit": 14.4, "static_permittivity_tensor": [[14.0, 0, 0], [0, 14.0, 0], [0, 0, 11.0]], "electronic_permittivity_tensor": [[3.28, 0, 0], [0, 3.28, 0], [0, 0, 3.36]], "born_charges_e": [{"site": "Sr1", "mean": 2.43, "tensor": [[2.41, 0.04, 0], [-0.04, 2.41, 0], [0, 0, 2.46]]}, {"site": "Sr2", "mean": 2.49, "tensor": [[2.49, 0.03, -0.04], [0.03, 2.49, -0.04], [-0.11, -0.11, 2.49]]}, {"site": "Ge", "mean": 2.95, "tensor": [[2.83, -0.02, 0], [0.02, 2.83, 0], [0, 0, 3.19]]}, {"site": "O1", "mean": -2.34, "tensor": [[-2.35, -0.14, 0], [0.14, -2.35, 0], [0, 0, -2.34]]}, {"site": "O2", "mean": -2.0, "tensor": [[-2.14, -0.18, -0.38], [-0.18, -1.8, -0.23], [-0.34, -0.25, -2.07]]}], "infrared_active_frequencies_cm-1": [61, 79, 124, 147, 152, 169, 171, 185, 188, 193, 210, 255, 283, 294, 325, 351, 376, 391, 716, 733, 750], "permittivity_that_each_adds": [0.06, 0.29, 1.97, 0.3, 0.29, 0.51, 0.56, 1.03, 0.08, 0.67, 0.57, 1.56, 0.77, 0.14, 0.08, 0.15, 0.15, 0.13, 0.07, 0.17, 0.13], "other_optical_frequencies_cm-1": [48, 70, 73, 74, 77, 82, 86, 100, 109, 124, 136, 139, 140, 145, 150, 163, 177, 177, 181, 187, 189, 196, 203, 205, 206, 211, 215, 217, 229, 258, 285, 303, 308, 313, 316, 316, 333, 342, 374, 378, 384, 390, 401, 408, 424, 437, 720, 740, 742, 748, 772, 774, 776, 780, 803], "highest_polar_longitudinal_frequency_cm-1": 805}, "ground_state": {"method": "r²SCAN", "program": "dft", "energy_above_hull_meV_per_atom": 6, "magnetic_order": "none"}, "notes_on_the_results": {"notes": ["Of the 9.68 that the ions add to the mean permittivity, 1.97 comes from the vibration at 124 cm⁻¹ (kinetic energy 82% Sr and 11% O), 1.56 from that at 255 cm⁻¹ (89% O) and 1.03 from that at 185 cm⁻¹ (46% Sr, 40% O and 14% Ge). The lowest vibration that adds 0.1 or more is at 79 cm⁻¹ (70% Sr and 26% O), and adds 0.29. The polar vibrations' mean frequency, weighted by what each adds and taken over inverse squares, is 168 cm⁻¹. That leaves out those under 79 cm⁻¹, which together add only 0.06.", "The lowest optical vibration's kinetic energy is 67% Sr and 27% O, and the highest one's 80% O and 20% Ge.", "The structure's symmetry forbids piezoelectricity."]}, "run_times": {"this_property": ["r²SCAN DFPT Γ-point phonons, permittivity and Born charges with their ground state (36 atoms, 16 k-points, further k-points of its own for the field's response): 1.8 min on 16 vCPUs (AMD EPYC)."]}}